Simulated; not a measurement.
{"formula": "BaNb8O14", "space_group": "Pbam", "property": "vacancy", "of": {"defect": "O vacancy", "site": ["O", "4h", 0.2305, 0.6789, 0.5], "charge": 0}, "method": {"name": "r²SCAN supercell, relaxed in a fixed cell", "program": "dft", "known_error": "In 25 pure metals the vacancy's energy was 0.3 eV from the measured one on average and up to 1.1 eV off, and O's in twelve oxides 0.8 eV and up to 1.9; no alloy or metallic compound was checked, and of magnetic compounds only two oxides, whose O vacancies were 0.3 and 0.9 eV too high."}, "notes": ["It is in a supercell of 92 atoms that repeats every 11.1 Å.", "In the compound the chemical potential of O is at most its element's, and wherever it is lower, the vacancy costs less by as much.", "This functional tends to spread electrons that may really be localised, with a distortion and a deep level, and no starting structure was made to localise a single one.", "Only the neutral defect was calculated, though in a crystal with a gap a charged one may cost less.", "An element's sites are numbered in the order in which the structure lists them."], "caution": "Some of these results are doubtful; see the notes after them.", "values": {"formation_energy_with_its_atom_put_in_its_element_eV": 5.08, "the_same_with_no_atom_moved_eV": 5.35, "element_as": "O₂ molecules", "change_of_net_moment_muB": 0.0}, "structure": {"cell": {"a": 9.379, "b": 10.283, "c": 5.956}, "sites": [["Ba", "2a", 0, 0, 0], ["Nb", "4g", 0.119, 0.3351, 0], ["Nb", "4h", 0.1185, 0.8368, 0.5], ["Nb", "8i", 0.1238, 0.5763, 0.2311], ["O", "2b", 0, 0, 0.5], ["O", "2d", 0, 0.5, 0.5], ["O", "4g", 0.2431, 0.1554, 0], ["O", "4h", 0.2305, 0.6789, 0.5], ["O", "8i", 0.0063, 0.7534, 0.2477], ["O", "8i", 0.2435, 0.9127, 0.2508]], "relaxed_in": "r²SCAN", "starting_structure": "a calculated one from the Materials Project"}, "ground_state": {"method": "r²SCAN", "program": "dft", "energy_above_hull_meV_per_atom": 0, "magnetic_order": "none"}, "notes_on_the_results": {"notes": ["Of the sites that DFT relaxed, the cheapest is O4.", "Relaxing moves the nearest atoms: 3 Nb by between 0.05 Å inwards and 0.10 Å outwards.", "The crystal's gap in r²SCAN is 0.33 eV, and the vacancy leaves 2.0 electrons in the conduction band or near it. Electrons or holes crowd the band of so small a cell, and an estimate of that, 0.08 eV, has been taken off the energy. Even so, the vacancy's energy can lie 0.5 eV from a lone one's.", "A learned potential (PET-OMat) gave DFT its first guess, and found no other low minimum by pushing the atoms around this vacancy. Further sites were relaxed only with that potential, which puts O1, O3, O5 and 2 more higher, though it can misrank them.", "The remaining notes are on the crystal's structure and ground state.", "In r²SCAN, a gap as narrow as this crystal's is often half the real one, or less."]}, "run_times": {"this_property": ["The learned potential PET-OMat, relaxations of a supercell with a vacancy (91 atoms, 6 defect positions): 42 s on 16 vCPUs (AMD EPYC).", "r²SCAN relaxation in a fixed cell, 2 runs (2×2×2 k-mesh): 45 s (92 atoms, 6 steps) and 61 s (91 atoms, 8 steps) on 16 vCPUs (AMD EPYC).", "r²SCAN single point, 4 runs (91 atoms): from 30 s (2×2×2 k-mesh) to 87 s (32 k-points) on 16 vCPUs (AMD EPYC), summing to 3.9 min.", "r²SCAN single point (46 atoms, 16 k-points): 33 s on 4 vCPUs (AMD EPYC).", "Together these used 1.7 vCPU-hours.", "Its runs, timed or not, include those on the perfect crystal, but not any shared ones behind its element's energy."]}}